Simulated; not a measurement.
{"formula": "C14H12Br2S3", "space_group": "P2_12_12", "property": "band gap", "method": {"name": "HSE06, without phonons or spin–orbit coupling, but for the values that name the coupling", "program": "dft", "known_error": "In our tests on crystals of molecules or rare-gas atoms, HSE06's gap was 2 to 4.6 eV narrower than our G₀W₀'s and 3.8 narrower than one measured band gap, though 0.3 above one edge of absorption."}, "notes": ["HSE06's band edges were sought on its k-mesh, at points where the ground state's bands lie at or near their edges, and where its own levels pointed to a narrower gap. So a place that symmetry doesn't fix is usually taken from those bands, and is only rough.", "Coordinates of k are in the reciprocal axes of the conventional cell."], "values": {"band_gap_eV": 4.5, "gap_type": "indirect, but nearly direct", "valence_top_at": "Γ", "conduction_bottom_at": "zone-boundary point k = (0.5, 0.5, 0)", "least_direct_gap_eV": 4.52, "least_direct_gap_at": "near k = (0.45, 0, 0)", "band_gap_with_spin_orbit_eV": 4.5}, "structure": {"cell": {"a": 12.563, "b": 13.028, "c": 4.665}, "sites": [["C", "4c", 0.0854, 0.1635, 0.1629], ["C", "4c", 0.1691, 0.1843, 0.9457], ["C", "4c", 0.1725, 0.7138, 0.4715], ["C", "4c", 0.1772, 0.2758, 0.7916], ["C", "4c", 0.1779, 0.6217, 0.3218], ["C", "4c", 0.2438, 0.1077, 0.8843], ["C", "4c", 0.245, 0.7918, 0.4143], ["H", "4c", 0.0621, 0.2319, 0.2826], ["H", "4c", 0.1115, 0.1047, 0.314], ["H", "4c", 0.1123, 0.7258, 0.6342], ["H", "4c", 0.1212, 0.561, 0.3659], ["H", "4c", 0.2406, 0.8642, 0.5284], ["H", "4c", 0.24, 0.0366, 1.005], ["S", "2a", 0, 0, 0.749], ["S", "4c", 0.0417, 0.8802, 0.0077], ["Br", "4c", 0.0778, 0.3839, 0.8621]], "relaxed_in": "r²SCAN+rVV10", "starting_structure": "a measured one from the Crystallography Open Database"}, "ground_state": {"method": "r²SCAN+rVV10", "program": "dft", "energy_above_hull_meV_per_atom": 143, "band_gap_eV": 3.64, "magnetic_order": "none"}, "notes_on_the_results": {"notes": ["Spin–orbit coupling doesn't change the gap in r²SCAN on this structure, and so is taken not to change HSE06's."]}, "run_times": {"this_property": ["HSE06 single point with band energies (62 atoms, 6 k-points, bands at 8 k-points): 74 s on 16 vCPUs (Intel Xeon).", "r²SCAN single point (62 atoms, 12 k-points): 44 s on 4 vCPUs (Intel Xeon).", "r²SCAN single point (62 atoms, 48 k-points): 42 s on 16 vCPUs (Intel Xeon).", "r²SCAN single point with band energies, 3 runs (62 atoms, 12 k-points): from 31 s (bands at 7 k-points) to 56 s (bands at 34 k-points) on 16 vCPUs (Intel Xeon), summing to 2.1 min.", "r²SCAN+SOC single point with band energies (62 atoms, 12 k-points, with a search for the band edges over many further k-points): 5.5 min on 16 vCPUs (Intel Xeon).", "Together these used 2.6 vCPU-hours.", "Of these, the runs added for a study of the band edges with spin–orbit coupling (methods run: r²SCAN, r²SCAN+SOC) used 2.3 vCPU-hours.", "A calculation may also rest on runs that weren't added for it."]}}